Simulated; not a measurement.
{"formula": "C6H6Cl5NZr", "space_group": "P2_1/c", "property": "orbital make-up of the electronic states", "method": {"name": "r²SCAN+rVV10, with Löwdin's projections of the states", "program": "our DFT code", "known_error": "In our tests on 61 crystals, our DFT code and VASP agreed within 0.05 eV on a centre and 1 point on a share nine times in ten, but another choice of orbitals often changes a share by 10 to 60% of itself, and typically moves a centre by 0.1 eV, or by 0.3 for an early metal's d and 0.7 for a metal's p."}, "notes": ["Our DFT code projects the states on free atoms' orbitals, made orthogonal by Löwdin's method, and our own script averages over energy, so counts and shares are approximate.", "A shell's centre is the mean energy of the middle 80% of its filled states, over all its element's atoms, and its marks are the means around their 10% and 90% points. Its count includes its share of the bonds, so a formally empty shell has one too.", "What a shell has below the lowest energy that is counted, as in the 2s bands of N, O and F, is left out, so its count can be short.", "Energies are from the valence-band top, and states are counted down to −12 eV. A shell may have gaps between its marks, so its centre is a mean and needn't be a level. Weight in a distant band can pull a mark far out, and the centre too.", "The shares of the highest filled and the lowest empty state are means over any states that are degenerate with them. Those within 0.3 eV can differ, since a flatter band nearby can outweigh that state.", "The rest of the states lies in shells that aren't named, such as most elements' outer s, or in no orbital, as between the atoms. Most metals' empty p shells aren't projected on, so their neighbours' counts and shares take in part of that weight.", "The remaining notes are on the crystal's structure and ground state.", "In a crystal of molecules, the gap in r²SCAN+rVV10 was typically 35 to 45% narrower than by G₀W₀ in our tests."], "structure": {"cell": {"a": 7.742, "b": 9.347, "c": 15.963, "beta": 99.91}, "sites": [["N", "4e", 0.1135, 0.2447, 0.4253], ["H", "4e", 0.0299, 0.1789, 0.3865], ["H", "4e", 0.0494, 0.1598, 0.925], ["H", "4e", 0.2519, 0.0559, 0.3312], ["H", "4e", 0.3236, 0.0249, 0.942], ["H", "4e", 0.4051, 0.496, 0.6187], ["H", "4e", 0.4769, 0.5854, 0.2294], ["Zr", "4e", 0.1359, 0.1573, 0.5686], ["C", "4e", 0.271, 0.2363, 0.8898], ["C", "4e", 0.3269, 0.1539, 0.3423], ["C", "4e", 0.3673, 0.1106, 0.9048], ["C", "4e", 0.4271, 0.7035, 0.6776], ["C", "4e", 0.4788, 0.17, 0.3081], ["C", "4e", 0.4805, 0.5939, 0.6291], ["Cl", "4e", 0.0299, 0.113, 0.0994], ["Cl", "4e", 0.106, 0.0405, 0.6978], ["Cl", "4e", 0.1865, 0.584, 0.997], ["Cl", "4e", 0.24, 0.6799, 0.7226], ["Cl", "4e", 0.439, 0.2002, 0.5927]], "relaxed_in": "r²SCAN+rVV10", "starting_structure": "a measured one from the Crystallography Open Database"}, "values": {"filled_shells": {"N 2p": {"electrons_per_atom": 4.0, "centre_eV": -6.14, "lower_mark_eV": -8.8, "upper_mark_eV": -2.4}, "H 1s": {"electrons_per_atom": 0.6, "centre_eV": -6.05, "lower_mark_eV": -9.5, "upper_mark_eV": -3.2}, "Zr 4d": {"electrons_per_atom": 2.0, "centre_eV": -3.59, "lower_mark_eV": -4.7, "upper_mark_eV": -2.5}, "C 2p": {"electrons_per_atom": 2.8, "centre_eV": -4.55, "lower_mark_eV": -9.2, "upper_mark_eV": -0.6}, "Cl 3p": {"electrons_per_atom": 5.3, "centre_eV": -2.86, "lower_mark_eV": -4.5, "upper_mark_eV": -1.8}}, "shares_within_0.3_eV_of_the_valence_band_top_percent": {"C 2p": 68, "Cl 3p": 22, "N 2p": 7, "Zr 4d": 1, "H 1s": 1, "the rest": 2}, "shares_within_0.3_eV_of_the_conduction_band_bottom_percent": {"Zr 4d": 77, "Cl 3p": 17, "H 1s": 1, "C 2p": 1, "the rest": 4}, "shares_of_the_highest_filled_state_percent": {"C 2p": 65, "Cl 3p": 23, "N 2p": 9, "Zr 4d": 2, "the rest": 1}, "shares_of_the_lowest_empty_state_percent": {"Zr 4d": 79, "Cl 3p": 16, "H 1s": 1, "C 2p": 1, "the rest": 4}}, "ground_state": {"method": "r²SCAN+rVV10", "program": "our DFT code", "energy_above_hull_meV_per_atom": 182, "magnetic_order": "none"}, "run_times": {"this_property": ["Our DFT code, r²SCAN+rVV10 single point with density of states (76 atoms, 36 k-points, 192-point k-mesh for the density of states): 8.0 min on 16 vCPUs (Intel Xeon)."]}}